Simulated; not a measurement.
{"compound": "Cu(C7H10F6NO2)2", "formula": "C14H20CuF12N2O4", "g_per_mol": 571.9, "ligands_with_charges_guessed_from_their_bond_lengths": {"C7H10F6NO2": "COCCNCC([O-])(C(F)(F)F)C(F)(F)F, bound by 1 N and 1 O"}, "crystal": "The start is a measured structure (at 295 K, Chi et al., 2002, doi:10.1039/b205419a; COD 7204480). As it's used here, it's in P-1 and is made of molecules, with 3 C14H20CuF12N2O4 in a primitive cell.", "method": "Plane-wave PAW DFT in VASP 6.6.1, at 520 eV, without spin–orbit coupling. rev-vdW-DF2 relaxed the crystal, with its cell and in its starting symmetry unless a mode at Γ proved clearly unstable, and the free molecule. r²SCAN-D4, r²SCAN+rVV10 and, in all but the dearest crystals, PBE0-D4 are single points on those structures. The compound is taken to stay this crystal and to evaporate whole: melting, other crystal forms, the loss of a ligand and decomposition weren't calculated, so a value doesn't show that it can be sublimed. Each molecule is in a cube that keeps it over 9 Å from its images, with a dipole correction. The crystal's k-mesh is 2×2×2 for its energies, in a primitive cell of 10.9×12.4×13.1 Å, and repeats over at least 10.5 Å for its relaxation. This crystal has no PBE0-D4, as it would probably have taken over 10 hours on the one machine of 32 CPUs that a run has. No larger or smaller molecule was tried in the vapour. Every method shares rev-vdW-DF2's harmonic vibrations. The crystal has no thermal expansion or disorder, which overstates the entropy of sublimation and the pressure. The gas is ideal, with one conformer and any mirror image. Above its melting point the real pressure is the liquid's, which is lower. The vibrations come from finite differences, of 0.015 Å in the gas and 0.015 Å in the crystal, in a cell of 159 atoms at one k-point, with Phonopy and no dipole–dipole correction. Imaginary modes count as real, and none as under 8 cm⁻¹. By our own approximation, each group that can turn has a weak further spring, so that its entropy tends to a free rotor's and doesn't grow without limit.", "known_errors": ["In a check against measurements, rev-vdW-DF2 met our marks for enthalpies and temperatures, but missed our mark for changes between like compounds. They're mostly halides, carbonyls, cyclopentadienyls and β-diketonates, with no amide or alkoxide. Some vibrations, single points and gases' shapes were redone after its first scores.", "On 69 measured crystals the enthalpy's mean error was 13% in rev-vdW-DF2, 13% in r²SCAN-D4, 19% in r²SCAN+rVV10 and 11% in PBE0-D4, with biases of +8%, +3%, +17% and +3%. Part of that is the measurements', as two of one compound differ by 13% on average, in the 39 that have several. In rev-vdW-DF2 the change between 92 like pairs was off by 14 kJ/mol (81% of its mean size), with the right sign in 40 of the 53 changes of 10 kJ/mol or more.", "On 29, the kelvins at which a measured pressure is reached were off by 8%, 12%, 8% and 12%, in that order of methods, and the pressures by a mean 1.0, 1.6, 1.0 and 1.7 powers of ten. For the 16 metal-organics, hypothetical packings included, log10 of the calculated pressure over the measured one averaged +1.2, +1.9, +0.1 and +2.4, and 9 M(acac)3's entropies of sublimation were 12 to 20% too high, which r²SCAN+rVV10's high enthalpies offset.", "Hypothetical packings were off by 24% in 25 enthalpies and 15% in 6 temperatures, in rev-vdW-DF2. The worst temperature, ZrBr4's, was off by -44%.", "A second DFT program, our DFT code, repeated 44 early crystals' static energies on the same structures. It differed by a mean 1.5% in r²SCAN+rVV10, but was always lower in rev-vdW-DF2: by 4 to 7% for compounds with carbon, and by up to 18% for halides.", "In small crystals, 680 eV (six tested) or finer grids (five) moved the static energies by 0.6% at most. Another 3 Å on the least vacuum and the mesh's least repeat (eleven) moved them by up to 0.3%, or 2% in SbI3. A larger cell for the vibrations moved six crystals' entropies by up to 1.6%, and their lowest optical modes by up to 7%, but in 39 whose first cell had forces of over 0.04 eV/Å it moved the entropy by up to 6%, and in 17 of those a low mode by 10 to 58%. ", "For a random 30 early molecules of over 35 atoms, a longer search of the gas's shapes, from another seed, gained at most 0.6 kJ/mol (0.3% of the static energy). "], "spin": {"net_unpaired_electrons": "1", "about": "The lowest that was found in r²SCAN, for the molecule in its starting shape. It's held in both phases, with the crystal's molecules parallel.", "others_in_kJ_per_mol_above_it": {"3": 490}}, "sublimation": [{"change": "Cu(C7H10F6NO2)2, crystal → Cu(C7H10F6NO2)2, gas", "static_energy_kJ_per_mol": {"rev-vdW-DF2": 160.6, "r²SCAN-D4": 150.0, "r²SCAN+rVV10": 178.9, "range": "28.9 kJ/mol, 18% of their mean size"}, "enthalpy_at_298_K_kJ_per_mol": {"rev-vdW-DF2": 155.1, "r²SCAN-D4": 144.5, "r²SCAN+rVV10": 173.5, "range": "29.0 kJ/mol, 18% of their mean size"}, "entropy_at_298_K_and_1_bar_J_per_mol_K": 270, "zero_point_change_kJ_per_mol": -4.7}], "vapour_pressure_over_the_crystal": {"°C": [25, 150, 200, 250], "log10_Pa": {"r²SCAN-D4": [-6.2, 1.2, 3.1, 4.6], "r²SCAN+rVV10": [-11.3, -2.3, 1.7]}, "K_at_which_it_is_133_Pa_(1_Torr)": {"rev-vdW-DF2": 479, "r²SCAN-D4": 446, "r²SCAN+rVV10": 537, "range": "91 K, 19% of their mean size"}}, "parts_of_the_first_static_energy_kJ_per_mol": {"parting_the_rigid_molecules_in_rev-vdW-DF2": 182.0, "their_relaxing_in_the_gas_in_rev-vdW-DF2": -21.5, "the_D4_term_of_r²SCAN-D4": 74.2}, "in_rev-vdW-DF2": {"mean_bonds_Å": {"measured": {"Cu–O": 1.907, "Cu–N": 2.019}, "relaxed_crystal": {"Cu–O": 1.943, "Cu–N": 2.024}, "gas": {"Cu–O": 1.919, "Cu–N": 2.019}}, "crystal": {"density_g_per_cm3": 1.865, "short_contacts_between_molecules_Å": {"O···H": 1.85, "F···H": 2.36, "O···N": 2.88, "Cu···C": 3.98}, "lowest_optical_modes_at_Γ_cm-1": "23 28 30 30 31 31 35 36 38 38 39 41", "space_group": "P-1", "hall_symbol": "-P 1", "cell_Å_and_degrees": [10.906, 12.446, 13.113, 97.883, 102.836, 114.368], "fractional_sites": "Cu 0.5695 0.5753 0.8325; Cu 0.5000 0.0000 0.5000; F 0.7269 0.8568 0.9217; F 0.6129 0.9658 0.9310; F 0.6523 0.8788 0.0609; F 0.3288 0.8471 0.8764; F 0.2296 0.6523 0.8712; F 0.3697 0.7881 0.0247; F 0.7390 0.3589 0.6947; F 0.9471 0.4344 0.8168; F 0.9122 0.5293 0.6923; F 0.9946 0.7346 0.8505; F 0.8772 0.7185 0.9682; F 0.0262 0.6413 0.9773; F 0.8958 0.0243 0.4047; F 0.6798 0.9044 0.4018; F 0.7128 0.0024 0.2761; F 0.9931 0.2727 0.4857; F 0.8343 0.2476 0.3364; F 0.8330 0.3348 0.4925; O 0.6434 0.7846 0.5742; O 0.3138 0.3913 0.7349; O 0.4842 0.6446 0.9214; O 0.7044 0.5609 0.7647; O 0.8629 0.9925 0.7682; O 0.6148 0.1014 0.4240; N 0.5370 0.6759 0.7317; N 0.5868 0.4371 0.8913; N 0.6845 0.0319 0.6056; C 0.7467 0.7467 0.5569; C 0.1860 0.3962 0.7374; C 0.6167 0.8624 0.9518; C 0.3511 0.7592 0.9160; C 0.8518 0.4663 0.7591; C 0.9268 0.6580 0.9061; C 0.5009 0.6890 0.5401; C 0.3339 0.3067 0.7920; C 0.4764 0.7440 0.8900; C 0.7998 0.5361 0.8318; C 0.4816 0.6056 0.6168; C 0.4823 0.3232 0.8060; C 0.4481 0.7273 0.7659; C 0.7342 0.4569 0.9074; C 0.9967 0.0105 0.8336; C 0.7615 0.0135 0.3833; C 0.8534 0.2434 0.4411; C 0.8363 0.0932 0.7985; C 0.7520 0.1183 0.4554; C 0.6951 0.0681 0.7212; C 0.8025 0.1210 0.5767; H 0.8477 0.8302 0.5809; H 0.7186 0.7014 0.4705; H 0.7578 0.6851 0.6074; H 0.1707 0.4561 0.6870; H 0.1924 0.4332 0.8209; H 0.0947 0.3042 0.7039; H 0.4719 0.6346 0.4564; H 0.4344 0.7356 0.5408; H 0.2553 0.2124 0.7458; H 0.3176 0.3231 0.8722; H 0.3690 0.5407 0.5981; H 0.5400 0.5524 0.6092; H 0.5072 0.3298 0.7295; H 0.4907 0.2439 0.8288; H 0.3369 0.6593 0.7265; H 0.4628 0.8118 0.7410; H 0.7374 0.3691 0.8918; H 0.7952 0.5038 0.9928; H 0.6363 0.7454 0.7429; H 0.5642 0.4241 0.9631; H 0.0001 0.0170 0.9192; H 0.0113 0.9316 0.8023; H 0.0835 0.0950 0.8294; H 0.9239 0.1787 0.7956; H 0.8313 0.1057 0.8825; H 0.6069 0.9935 0.7350; H 0.6795 0.1503 0.7354; H 0.8962 0.1049 0.5965; H 0.8308 0.2126 0.6240; H 0.6833 0.9471 0.5922"}, "gas": {"Cu(C7H10F6NO2)2": {"search": "The learned potential OrbMol-v2 relaxed 112 shaken starts, with any groups turned, and no other isomer tried. DFT relaxed the shape that it has in the crystal's start, and the potential's lowest. The second ended lower, by 4.1 kJ/mol.", "ligand_atoms_at_bonding_distance": "Cu has 2 N and 2 O", "dipole_D_in_r²SCAN": 5.31, "symmetry_within_0.3_Å": {"symmetry_number": 1, "is_chiral": true}, "lowest_modes_cm-1": "20 26 28 32 33 37 46 49 54 67 68 78", "structure_Å": "Cu -0.364 0.391 -0.111; F 3.483 1.590 0.416; F 2.651 -0.419 0.153; F 4.173 0.327 -1.242; F 3.334 1.960 -3.244; F 1.399 2.959 -3.002; F 3.030 3.395 -1.606; F -3.992 -1.287 1.469; F -3.348 -1.569 3.546; F -2.841 -3.070 2.020; F 0.632 -0.713 2.518; F -0.665 -1.638 4.030; F -0.086 -2.767 2.237; O 0.673 -3.496 -2.009; O -2.240 1.812 -1.210; O 0.908 1.743 -0.597; O -1.444 -1.050 0.549; N 0.431 -0.719 -1.577; N -1.053 1.425 1.499; C -0.235 -4.161 -1.117; C -1.726 2.824 -2.086; C 3.076 0.704 -0.520; C 2.436 2.400 -2.309; C -2.962 -1.737 2.241; C -0.455 -1.543 2.683; C 0.022 -2.708 -3.003; C -2.802 2.342 -0.011; C 1.908 1.251 -1.401; C -1.667 -0.952 1.898; C -0.574 -1.436 -2.397; C -1.750 2.655 1.053; C 1.389 0.116 -2.337; C -1.873 0.531 2.352; H 0.381 -4.801 -0.473; H -0.944 -4.789 -1.688; H -0.797 -3.451 -0.487; H -1.394 2.311 -2.998; H -0.861 3.345 -1.648; H -2.523 3.545 -2.342; H -0.774 -3.288 -3.510; H 0.800 -2.468 -3.745; H -3.510 1.578 0.348; H -3.378 3.262 -0.228; H -0.948 -0.760 -3.182; H -1.417 -1.681 -1.733; H -2.238 3.163 1.907; H -0.983 3.329 0.644; H 0.835 0.594 -3.157; H 2.212 -0.478 -2.768; H -2.930 0.782 2.200; H -1.643 0.675 3.419; H 0.949 -1.445 -1.060; H -0.184 1.681 1.978"}}}, "run_times": ["r²SCAN single point on a molecule, to choose its spin, in VASP, 2 runs (53 atoms): 134 to 207 s each on 16 vCPUs (AMD EPYC, Intel Xeon).", "rev-vdW-DF2 relaxation of a crystal and its cell in VASP (159 atoms): 1,743 s on 16 vCPUs (Intel Xeon).", "rev-vdW-DF2 force constants of a crystal by finite differences in VASP, 15 runs (159 atoms): 3,771 to 6,951 s each on 16 vCPUs (AMD EPYC, Intel Xeon).", "phonons and free energies from the force constants, in Phonopy (159 atoms): 5 s on 4 vCPUs (AMD EPYC).", "single points on a crystal, up to r²SCAN+rVV10, in VASP (159 atoms): 13,445 s on 16 vCPUs (Intel Xeon).", "rev-vdW-DF2 single point on a molecule in its crystal's shape, in VASP, 2 runs (53 atoms): 303 to 347 s each on 16 vCPUs (AMD EPYC, Intel Xeon).", "a search of a molecule's shapes, with the learned potential OrbMol-v2 (53 atoms): 357 s on 8 vCPUs (Intel Xeon).", "rev-vdW-DF2 relaxation of a molecule in VASP, 2 runs (53 atoms): 1,223 to 2,595 s each on 16 vCPUs (AMD EPYC, Intel Xeon).", "rev-vdW-DF2 force constants of a molecule by finite differences in VASP, 9 runs (53 atoms): 3,622 to 6,846 s each on 16 vCPUs (AMD EPYC).", "single points on a molecule, up to r²SCAN+rVV10, in VASP (53 atoms): 1,497 s on 16 vCPUs (AMD EPYC).", "single points on a molecule, up to PBE0, in VASP (53 atoms): 1,555 s on 16 vCPUs (AMD EPYC)."]}